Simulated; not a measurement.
{"formula": "C14H14O2S2", "space_group": "P-1", "property": "orbital make-up of the electronic states", "method": {"name": "r²SCAN+rVV10, with Löwdin's projections of the states", "program": "our DFT code", "known_error": "In our tests on 61 crystals, our DFT code and VASP agreed within 0.05 eV on a centre and 1 point on a share nine times in ten, but another choice of orbitals often changes a share by 10 to 60% of itself, and typically moves a centre by 0.1 eV, or by 0.3 for an early metal's d and 0.7 for a metal's p."}, "notes": ["Our DFT code projects the states on free atoms' orbitals, made orthogonal by Löwdin's method, and our own script averages over energy, so counts and shares are approximate.", "A shell's centre is the mean energy of the middle 80% of its filled states, over all its element's atoms, and its marks are the means around their 10% and 90% points. Its count includes its share of the bonds, so a formally empty shell has one too.", "Energies are from the valence-band top, and states are counted down to −12 eV. A shell may have gaps between its marks, so its centre is a mean and needn't be a level. Weight in a distant band can pull a mark far out, and the centre too.", "The shares of the highest filled and the lowest empty state are means over any states that are degenerate with them. Those within 0.3 eV can differ, since a flatter band nearby can outweigh that state.", "The rest of the states lies in shells that aren't named, such as most elements' outer s, or in no orbital, as between the atoms.", "The remaining notes are on the crystal's structure and ground state.", "In a crystal of molecules, the gap in r²SCAN+rVV10 was typically 35 to 45% narrower than by G₀W₀ in our tests."], "caution": "Some of these results are doubtful; see the notes after them.", "values": {"filled_shells": {"C 2p": {"electrons_per_atom": 2.8, "centre_eV": -5.46, "lower_mark_eV": -9.3, "upper_mark_eV": -1.6}, "H 1s": {"electrons_per_atom": 0.6, "centre_eV": -5.82, "lower_mark_eV": -9.6, "upper_mark_eV": -3.5}, "O 2p": {"electrons_per_atom": 4.2, "centre_eV": -6.06, "lower_mark_eV": -10.3, "upper_mark_eV": -2.9}, "S 3p": {"electrons_per_atom": 4.0, "centre_eV": -2.79, "lower_mark_eV": -6.6, "upper_mark_eV": -0.5}}, "shares_within_0.3_eV_of_the_valence_band_top_percent": {"C 2p": 71, "S 3p": 17, "O 2p": 5, "H 1s": 5, "the rest": 2}, "shares_within_0.3_eV_of_the_conduction_band_bottom_percent": {"C 2p": 87, "H 1s": 5, "O 2p": 3, "S 3p": 1, "the rest": 5}, "shares_of_the_highest_filled_state_percent": {"C 2p": 67, "S 3p": 23, "H 1s": 5, "O 2p": 3, "the rest": 2}, "shares_of_the_lowest_empty_state_percent": {"C 2p": 88, "H 1s": 4, "O 2p": 1, "S 3p": 1, "the rest": 6}}, "structure": {"cell": {"a": 5.031, "b": 8.222, "c": 8.184, "alpha": 106.42, "beta": 99.8, "gamma": 101.07}, "sites": [["C", "2i", -0.0066, 0.2624, 0.3043], ["C", "2i", 0.0137, 0.9156, 0.2176], ["C", "2i", 0.0979, 0.6401, 0.7929], ["C", "2i", 0.26, 0.3659, 0.4178], ["C", "2i", 0.351, 0.6742, 0.9306], ["C", "2i", 0.3095, 0.5238, 0.3788], ["C", "2i", 0.4556, 0.3388, 0.5438], ["H", "2i", 0.0214, 0.9085, 0.0835], ["H", "2i", 0.0862, 0.2135, 0.78], ["H", "2i", 0.2234, 0.9578, 0.3017], ["H", "2i", 0.2957, 0.6572, 1.0494], ["H", "2i", 0.4737, 0.8082, -0.0388], ["H", "2i", 0.4261, 0.2186, 0.5764], ["H", "2i", 0.4784, 0.584, 0.8883], ["O", "2i", 0.0903, 0.5196, 0.251], ["S", "2i", 0.1969, 0.9395, 0.6986]], "relaxed_in": "r²SCAN+rVV10", "starting_structure": "a measured one from the Crystallography Open Database"}, "ground_state": {"method": "r²SCAN+rVV10", "program": "our DFT code", "energy_above_hull_meV_per_atom": 174, "magnetic_order": "none"}, "notes_on_the_results": {"notes": ["What a shell has below the lowest energy that is counted, as in the 2s bands of N, O and F, is left out, so its count can be short. That limit may run through a band here, so the marks and centres of O 2p may depend on it.", "The remaining notes are on the crystal's structure and ground state.", "Its volume ends 7% smaller than in the measured structure from which it began. The calculation leaves out thermal and zero-point expansion."]}, "run_times": {"this_property": ["Our DFT code, r²SCAN+rVV10 single point with density of states (32 atoms, 96 k-points, 768-point k-mesh for the density of states): 55 s on 16 vCPUs (AMD EPYC)."]}}